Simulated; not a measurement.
{"fragment": "NO", "formula": "NO", "face": "HfN(100)", "about": "Part of a network of reactions for the thermal atomic layer deposition of HfN on itself. The slab was cut from the crystal at rev-vdW-DF2's lattice (a = 4.529 Å), and is 6.9 Å thick, with its lowest 50% of atoms held and Hf and N outermost. In rev-vdW-DF2 it had the lowest surface energy of 6 endings with the film's own formula, of 6 low-index faces that aren't polar, each in its smallest cell. In rev-vdW-DF2's tests of this slab with Cl, CO and an adatom, a finer k-mesh than the energies' moved an energy of adsorption by up to 0.02 eV (1.1%), a wider cell (where the site was the same) by 0.01 eV (0.6%), and more held layers by 0.07 eV (3.0%), where the percentages are of those energies' mean size. Its low work function can bring the program's warning of density in the vacuum, but 7.5 Å more vacuum moved the energies of NH₃, NH₂ and Br by at most 0.001 eV (0.1% of their binding). Vibrations are taken on a rigid slab, so by the reduced mass the stretch of a bond to one of its N, other than H's, can be a quarter or more too low.", "method": "Plane-wave PAW DFT. rev-vdW-DF2 made the structures and vibrations, from starts that learned potentials proposed, and r²SCAN+rVV10, optB88-vdW and RPBE are single points on those structures. optB88-vdW is close kin to rev-vdW-DF2, so their agreement shows little, and RPBE has no dispersion, so it binds large fragments too weakly. A star marks what is adsorbed. Each fragment is alone in its cell on a clean face, where a film that grows is crowded and rough. Energies are electronic, with no zero-point energy unless they say so. The slab is Hf40N40, with its lowest 40 atoms held, in a cell of 1.03 nm² by 22.5 Å, with a dipole correction. Its k-mesh is 2×2 shifted for structures and 3×3 for energies, which are extrapolated from a Gaussian smearing of 0.2 eV. Each energy had a search for lower electronic states. rev-vdW-DF2's also tested for a magnet, and the other methods have spin only where it found one. Free molecules and solids were relaxed in rev-vdW-DF2 too, in cells and meshes of their own, and each method has one cutoff for them and the slab. Atoms count as bonded within 1.22 times the sum of their covalent radii plus 0.1 Å, and hollows of different stacking aren't told apart. Wavenumbers are with the slab held still, so by the reduced mass the stretch of a bond to one of its atoms is too low, by up to about half where that atom is much the lighter.", "search": "The learned potential PET-MAD relaxed 40 starts, which were made by docking it at random sites. It then tried 16 changes to the lowest. Another learned potential relaxed 48 more starts. DFT relaxed 2 of the proposed structures.", "known_errors": ["Against 9 binding energies of H, O and small molecules on Ru, Rh and Ir, derived from measurements, the mean absolute error was 0.33 eV (29% of the mean size) in rev-vdW-DF2, 0.49 (43%) in r²SCAN+rVV10, 0.33 (29%) in optB88-vdW and 0.29 (25%) in RPBE. In rev-vdW-DF2, all of them were too strong. RPBE's error is mostly that of NH₃ and two alkanes, which it binds too weakly or not at all. In rev-vdW-DF2, 7 differences between them of over 0.2 eV (0.61 on average) were 25% off, and 100% had the right sign. So rev-vdW-DF2 missed our pass mark (0.2 eV and 25%, with differences under 50% off and 85% right in sign). Trends between faces are barely tested. No measured case had a halogen, a precursor or a large ligand, or was on Mo or a compound.", "A random 75 early fragments were searched again, about three times as hard and from another seed. In rev-vdW-DF2 that found a state over 0.1 eV lower (3% of a mean formation energy) in 6 of them, by at most 0.8 eV. The larger ones among them had had about 50 to 65 starts on PET-MAD, where later ones have 112."], "adsorption_energy_eV": {"reaction": "NO(g) → NO*", "unpaired_electrons_in_the_gas": 1, "rev-vdW-DF2": -2.98, "r²SCAN+rVV10": -3.33, "optB88-vdW": -3.13, "RPBE": -2.39, "range": "0.94 eV, 32% of their mean size (0.35 eV without RPBE)", "signs": "agree"}, "formation_energy_eV": {"reaction": "NH3(g) + H2O(g) → NO* + 2.5 H2(g)", "rev-vdW-DF2": 1.24, "r²SCAN+rVV10": 1.13, "optB88-vdW": 0.96, "RPBE": 1.7, "range": "0.74 eV, 59% of their mean size (0.28 eV without RPBE)", "signs": "agree"}, "desorption": {"about": "Whole, by detailed balance with an ideal gas, assuming that every collision sticks with no barrier, on 15 sites a nm². It may react sooner. The adsorbate's atoms vibrate harmonically on a rigid slab, with imaginary modes and those under 50 cm⁻¹ raised to that, which understates the entropy of what is loosely bound.", "°C": [200, 300, 400], "rev-vdW-DF2_zero_point_change_on_adsorbing_eV": 0.05, "free_energy_of_adsorption_at_10_Pa_eV": {"rev-vdW-DF2": [-1.73, -1.47, -1.22], "r²SCAN+rVV10": [-2.08, -1.83, -1.57], "optB88-vdW": [-1.88, -1.63, -1.37], "RPBE": [-1.14, -0.89, -0.63]}, "log10_rate_constant_per_s": {"rev-vdW-DF2": [-14.2, -8.8, -5.0], "r²SCAN+rVV10": [-18.0, -11.9, -7.7], "optB88-vdW": [-15.9, -10.2, -6.2], "RPBE": [-8.0, -3.7, -0.6], "range": [10.0, 8.2, 7.1], "range_without_RPBE": [3.8, 3.1, 2.7]}}, "in_rev-vdW-DF2": {"bonded": "N to 2 Hf; O to 1 Hf", "bonds_to_the_slab_Å": {"N1–Hf(s)": [1.96, 2.4], "O2–Hf(s)": [2.06]}, "own_bonds_Å": {"N1–O2": 1.36}, "bader_charge_e": -1.34, "bader_charges_e": {"N1": -0.63, "O2": -0.71}, "work_function_eV": {"clean": 2.87, "with_it": 3.56}, "d_band_centre_of_the_bonded_atoms_when_clean_eV": 1.44, "largest_move_of_a_slab_atom_Å": 0.38, "wavenumbers_cm-1": "118 285 387 448 499 1022", "structure_Å": "N1 0.00 0.00 1.74; O2 -1.22 -0.40 2.19; Hf(s) 1.08 0.36 0.15; Hf(s) -1.75 -0.59 0.21"}, "run_times": ["a search for a fragment's poses with the learned potential PET-MAD (82 atoms): 272 s on 16 vCPUs (Intel Xeon).", "relaxations with a learned potential, and not DFT (82 atoms): 11 s on one shared H100.", "rev-vdW-DF2 relaxation of a slab, 3 runs (80 to 82 atoms): 41 to 159 s each on 16 vCPUs (AMD EPYC, Intel Xeon).", "rev-vdW-DF2 single point on a slab, with a search for lower electronic states, 3 runs (80 to 82 atoms): 29 to 858 s each on 16 vCPUs (AMD EPYC, Intel Xeon).", "r²SCAN+rVV10 single point on a slab, with a search for lower electronic states, 2 runs (80 to 82 atoms): 156 to 399 s each on 16 vCPUs (AMD EPYC, Intel Xeon).", "optB88-vdW single point on a slab, with a search for lower electronic states, 2 runs (80 to 82 atoms): 61 to 164 s each on 16 vCPUs (AMD EPYC, Intel Xeon).", "RPBE single point on a slab, with a search for lower electronic states, 2 runs (80 to 82 atoms): 51 to 63 s each on 16 vCPUs (AMD EPYC).", "rev-vdW-DF2 force constants of an adsorbate by finite differences in the DFT code (82 atoms): 432 s on 16 vCPUs (AMD EPYC)."]}